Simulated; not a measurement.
{"formula": "Na3As", "space_group": "P6_3/mmc", "property": "point defect", "of": {"defect": "O on As's site"}, "method": {"name": "r²SCAN supercell at one k-point, searched from several starting structures in PBEsol, corrected for its size, and set against HSE06's band edges", "program": "VASP 6.6.1, with our DFT code for the band edges and the permittivity, and pydefect 0.10.1 for the correction"}, "notes": ["Charges from +1 to −1 were calculated, in a supercell of 48 atoms whose images lie 10.1 Å apart. There, at one mean-value k-point, away from Γ, VASP relaxed twelve defect structures with PBEsol, and then, with r²SCAN, the best at each charge that the defect held. A relaxation stops, often at its first step in the second functional, once it is predicted to gain under 4 meV more in the first or 8 meV in the second, and that gain is counted. One that runs out of steps may have up to 50 meV left. The size correction (after Kumagai and Oba) uses a static permittivity of 12.2 to 13.4 by axis.", "Aligned by the mean electrostatic potential, HSE06's valence-band top lies 0.23 eV below r²SCAN's, and its conduction-band bottom 0.19 eV below r²SCAN's, whose gap is 0.69 eV with the supercell's settings. Unless it is said below, a deep level stays put while those edges move, so its depth changes by that edge's shift.", "O₂ is taken as no richer than at 1000 K and 1 bar, and all else is at 0 K.", "Only the nearest neighbours are listed, so longer bonds may be left out."], "caution": "Some of these results are doubtful; see the notes after them.", "structure": {"cell": {"a": 5.04, "c": 8.976}, "sites": [["Na", "2b", 0, 0, 0.25], ["Na", "4f", "1/3", "2/3", 0.5808], ["As", "2c", "1/3", "2/3", 0.25]], "relaxed_in": "r²SCAN", "starting_structure": "a calculated one from the Materials Project"}, "values": {"host_band_gap_eV": 0.74, "stable_charges": [1, 0], "transition_levels": [{"charges": "+1/0", "above_valence_band_eV": 0.73, "below_conduction_band_eV": 0.01, "kind": "shallow donor"}], "formation_energy_with_fermi_level_at_valence_band_top_eV": {"+1": 0.23, "0": 0.96}, "formation_energy_with_fermi_level_in_mid_gap_eV": 0.6, "growth_for_these_energies": {"favours_the_defect": "most", "chemical_potentials_from_elements_at_0_K_eV": {"O": -4.07, "As": -2.21}, "in_equilibrium_with": ["elemental Na", "solid Na₂O from the Materials Project"]}}, "ground_state": {"method": "r²SCAN", "program": "our DFT code", "energy_above_hull_meV_per_atom": 0, "magnetic_order": "none"}, "notes_on_the_results": {"notes": ["The level (+1/0) is shallow: no deeper state of its electron was found by a search that began in PBEsol, and a hydrogen-like model with a calculated band mass of 0.12 free-electron masses binds it by under 0.01 eV.", "At a charge of +1, it has 6 Na at 2.29 to 2.45 Å, where As had 11 Na at 2.91 to 3.28 Å (of which 5 Na are now 3.99 to 4.36 Å away), and lies 1.0 Å off the site, and 3 Na atoms have moved 0.6 to 0.8 Å off their sites.", "At a charge of −1 at least one starting structure didn't settle, or rearranged the whole cell, and is left out.", "With the Fermi level at the valence-band top, the formation energy is 2.97 eV at a charge of −1. By these runs that charge is never stable, and in a larger cell the defect may not keep it.", "The remaining notes are on the crystal's structure and ground state.", "At its size, the gap in r²SCAN is typically 20 to 40% too narrow, by our tests, and can be under half the real one."], "on_the_method": {"known_error": "Twenty donors' levels were 0.15 eV from measured ones on average, but the seven deeper than 0.1 eV were 0.4 off and the worst 1.4; formation energies were 0.5 eV off for Schottky and Frenkel pairs, nearly all in halides, and a like calculation of neutral oxygen vacancies was 0.8 eV off."}}, "run_times": {"this_property": ["Our DFT code, r²SCAN single point (8 atoms, 75 k-points): 5 s on 4 vCPUs (Intel Xeon).", "Our DFT code, HSE06 single point with band energies (8 atoms, 81 k-points, bands at 1 k-point): 29 s on 16 vCPUs (Intel Xeon).", "Our DFT code, r²SCAN single point with band energies (8 atoms, 144 k-points, bands at 4 k-points): 8 s on 4 vCPUs (Intel Xeon).", "Our DFT code, r²SCAN DFPT Γ-point phonons, permittivity and Born charges with their ground state (8 atoms, 320 k-points, further k-points of its own for the field's response): 54 s on 16 vCPUs (Intel Xeon).", "pydefect, finite-size charge corrections, 10 runs: 2 to 3 s each on 4 vCPUs (AMD EPYC), summing to 25 s.", "Its runs, timed or not, include those on the perfect crystal, and any on an element, but not those behind its hull of competing phases."]}}